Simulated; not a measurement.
{"series": "Capture at the levels of In_Zn–v_Zn in wurtzite ZnO", "what_changes": "the charge", "about": "These values are gathered from the members' own records, and the series may have further members that aren't given here. A pair of members is compared in the methods that have both. The methods disagree on it if two put it in opposite orders, each by more than any stated margin, and it's otherwise too close to tell if one is within that margin. Signs are counted likewise. A percentage is null where the mean size is within the margin. Agreement between methods doesn't show that they're right.", "quantities": [{"quantity": "the level above the valence band, in eV", "methods_and_checks": ["DFT, in supercells of 120 to 224 sites, with the screened hybrid HSE06, r²SCAN with 1/ε∞ of exact exchange (DD-r²SCAN), the middle-range hybrid HISS and plain r²SCAN. Each has its own band edges and its own curves, along the line between the two charges' minima. A small v is a vacancy. HSE06's levels passed their lab check, missing 55 measured ones, mostly in Si, Ge and GaN, by 0.13 eV on average (10% of the gap), while HISS's and r²SCAN's failed it. HSE06's differences within a host missed by 0.14 eV, nearly their own mean size, its only three in oxides were about 0.4 eV too shallow, and no gate oxide or silicon nitride was checked."], "members": [{"member": "(+1/0)", "note": "Its own record has further notes. It's outside the gap in r²SCAN.", "HSE06": 0.44, "DD-r²SCAN": 0.96, "HISS": 0.97, "r²SCAN": -0.13}, {"member": "(0/-1)", "HSE06": 0.81, "DD-r²SCAN": 1.32, "HISS": 1.34, "r²SCAN": 0.27}], "agreement": {"margin": 0.03, "all methods": {"on_each_pair's_order": {"disagree": 0}}, "DD-r²SCAN against HSE06": {"on_each_member's_sign": {"agree": 2, "disagree": 0}, "on_each_pair's_order": {"disagree": 0}, "mean_difference": 0.515, "mean_absolute_difference_as_percent_of_the_mean_size": 82.4, "mean_absolute_difference_in_changes_between_members_as_percent_of_their_mean_size": 2.7}, "HISS against HSE06": {"on_each_member's_sign": {"agree": 2, "disagree": 0}, "on_each_pair's_order": {"disagree": 0}, "mean_difference": 0.53, "mean_absolute_difference_as_percent_of_the_mean_size": 84.8, "mean_absolute_difference_in_changes_between_members_as_percent_of_their_mean_size": 0.0}, "r²SCAN against HSE06": {"on_each_pair's_order": {"disagree": 0}, "mean_difference": -0.555, "mean_absolute_difference_as_percent_of_the_mean_size": 88.8, "mean_absolute_difference_in_changes_between_members_as_percent_of_their_mean_size": 8.1}}}, {"quantity": "the mean of the two charges' relaxation energies, in eV", "methods_and_checks": ["DFT, in supercells of 120 to 224 sites, with the screened hybrid HSE06, r²SCAN with 1/ε∞ of exact exchange (DD-r²SCAN), the middle-range hybrid HISS and plain r²SCAN. Each has its own band edges and its own curves, along the line between the two charges' minima. A small v is a vacancy. These missed their lab check: 20 in HSE06, mostly in GaN, were too large by 0.17 eV on average (53% of their mean), as an offset and not a factor, though changes within a host were good to 28%."], "members": [{"member": "(+1/0)", "note": "Its own record has further notes.", "HSE06": 0.7, "DD-r²SCAN": 0.88, "r²SCAN": 0.23}, {"member": "(0/-1)", "HSE06": 0.72, "DD-r²SCAN": 0.87, "r²SCAN": 0.28}]}, {"quantity": "the classical barrier to capturing an electron, in eV, where the level is in the gap and the curves give one under 2.5", "methods_and_checks": ["DFT, in supercells of 120 to 224 sites, with the screened hybrid HSE06, r²SCAN with 1/ε∞ of exact exchange (DD-r²SCAN), the middle-range hybrid HISS and plain r²SCAN. Each has its own band edges and its own curves, along the line between the two charges' minima. A small v is a vacancy. These missed their lab check: half of 16 in HSE06 were 0.12 to 2.3 eV where the measured activation energy is under 0.09, so a high one doesn't show that the real capture is slow."], "members": [{"member": "(+1/0)", "note": "Its own record has further notes. HSE06's is 0.5 to 1.0, by where the extension begins. DD-r²SCAN's and HISS's rest on an extended curve. In HSE06 the range of the electron's barrier includes an extension from a point at which two orbitals seem to mix, which tends to be too high."}, {"member": "(0/-1)"}]}, {"quantity": "the classical barrier to capturing a hole, in eV, where the level is in the gap and the curves give one under 2.5", "methods_and_checks": ["DFT, in supercells of 120 to 224 sites, with the screened hybrid HSE06, r²SCAN with 1/ε∞ of exact exchange (DD-r²SCAN), the middle-range hybrid HISS and plain r²SCAN. Each has its own band edges and its own curves, along the line between the two charges' minima. A small v is a vacancy. These missed their lab check: half of 16 in HSE06 were 0.12 to 2.3 eV where the measured activation energy is under 0.09, so a high one doesn't show that the real capture is slow."], "members": [{"member": "(+1/0)", "note": "Its own record has further notes. DD-r²SCAN's and HISS's rest on an extended curve.", "HSE06": 0.02, "DD-r²SCAN": 0.01, "HISS": 0.0}, {"member": "(0/-1)", "note": "HSE06's, DD-r²SCAN's and HISS's rest on an extended curve.", "HSE06": 0.06, "HISS": 0.06, "r²SCAN": 0.0}]}]}